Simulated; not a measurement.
{"formula": "K3GdF6", "space_group": "P2_1/c", "property": "the electronic and static permittivities, Born charges and optical vibrations at Γ", "method": {"name": "the dielectric response, starting from the crystal as relaxed in PBEsol", "program": "our DFT code", "run_in": "PBEsol", "as_run": ["Our DFT code calculated the response to a field and the vibrations at Γ by perturbation theory in PBEsol, for the relaxed crystal, in its magnetic order."], "by_quantity": ["birefringence: PBEsol, of the electrons alone, at long wavelengths; in size", "refractive index: PBEsol, of the electrons alone, at long wavelengths"], "in_general": "Perturbation theory gives the electronic permittivity and, except in most magnets, the Born charges. Where it can't take the ground state's functional, another stands in. Harmonic vibrations give the ions' part. Against measurements, r²SCAN's electronic permittivity was typically 5% off (HSE06's 2%), at worst 31% high or 66% low, and the top frequency 3%. Across 120 crystals, r²SCAN's static permittivity was typically 4% off below 20, and 21% above. Our DFT code gives the electrons' response and force constants. A repeat uses VASP. Our own scripts take slopes where runs give only forces or Berry phases, impose symmetry and sum rules, find the modes, and apply Gonze and Lee's formulas."}, "notes": ["Our DFT code calculated the response to a field and the vibrations at Γ by perturbation theory in PBEsol, for the relaxed crystal, in its magnetic order."], "caution": "Some of these results are doubtful; see the notes after them.", "structure": {"cell": {"a": 6.323, "b": 6.579, "c": 10.918, "beta": 124.18}, "sites": [["K", "2a", 0, 0, 0], ["K", "4e", 0.2218, 0.0535, 0.7416], ["Gd", "2d", 0.5, 0, 0.5], ["F", "4e", 0.1656, 0.1805, 0.4476], ["F", "4e", 0.2458, 0.7302, 0.4199], ["F", "4e", 0.3983, 0.0676, 0.2744]], "relaxed_in": "PBEsol", "starting_structure": "a calculated one from the Materials Project"}, "values": {"electronic_permittivity": 2.07, "static_permittivity": null, "refractive_index": 1.437, "birefringence": 0.011, "lowest_optical_vibration_at_Γ_in_cm⁻¹": 17, "highest_vibration_at_Γ_without_the_longitudinal_shift_in_cm⁻¹": 453, "highest_vibration_at_Γ_with_the_longitudinal_shift_in_cm⁻¹": 453}, "notes_on_the_results": {"notes": ["Electronic permittivity ε∞, with the ions held: 2.07 along b, and from 2.05 to 2.08 in the plane of a and c, with a mean of 2.07. Well below the gap and above the vibrations, the mean gives a refractive index of 1.437, and the birefringence is 0.011.", "Born charges in e, as means over directions: K1 +1.22, K2 +1.17, Gd +3.41, F1 −1.16 (principal values −1.74, −0.90 and −0.86), F2 −1.16 (principal values −1.77, −0.89 and −0.83), F3 −1.16 (principal values −1.70, −0.96 and −0.81).", "The static permittivity is too unsure to count as a result. A polar vibration, at 17 cm⁻¹, is too near zero to tell whether the crystal would distort, since for such a vibration a real frequency under 26 cm⁻¹ can't be told from an imaginary one. As calculated, the static permittivity would be 10.6 along b, and from 7.31 to 78.7 in the plane of a and c, with a mean of 32.2. The polar vibrations' mean frequency, weighted by what each adds and taken over inverse squares, is only roughly 19 cm⁻¹.", "Optical vibrations at Γ, without the longitudinal shift, run from 17 to 453 cm⁻¹, and number 57. The lowest one's kinetic energy is 61% F, 23% K and 16% Gd, and the highest one's 100% F. With the field that a long polar wave brings, the polar vibrations reach 432 cm⁻¹ at most, so the highest frequency is still the 453 of one that isn't polar."], "on_the_method": {"caveats": ["The static permittivity is too unsure to count as a result. A polar vibration, at 17 cm⁻¹, is too near zero to tell whether the crystal would distort, since for such a vibration a real frequency under 26 cm⁻¹ can't be told from an imaginary one."]}}, "run_times": {"this_calculation": ["Our DFT code, PBEsol DFPT Γ-point phonons, permittivity and Born charges with their ground state (20 atoms, 24 k-points, spin-polarised): 13 min on 16 vCPUs (Intel Xeon)."]}}